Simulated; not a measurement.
{"formula": "KAgUCl6", "space_group": "P-31c", "property": "electric field gradients and quadrupole couplings", "method": {"name": "r²SCAN+U (U = 1 eV on uranium)", "program": "dft", "known_error": "In our tests on 74 crystals, none a known magnet or with a U, 83 quadrupole couplings lay typically 10% from the measured ones, but small ones can be far off, and in four salts with nearly degenerate d orbitals Fe's Mössbauer splittings were mostly 1.6 to 3 times too large."}, "notes": ["The gradients are for atoms at rest. Vzz is the tensor's principal value of largest size. A coupling is the size of eQVzz/h, for the isotope's tabulated quadrupole moment Q (Stone, IAEA, INDC(NDS)-0833, 2021).", "Spin–orbit coupling is left out, which can move the gradients at and beside U. In our tests it moved some heavy elements' by next to nothing, and Bi's in Bi₂Se₃ by over half.", "The gradients are those of the magnetic state, whose order, uneven filling of the orbitals or slight distortion can give a site a gradient or an asymmetry that the structure's symmetry forbids. Where it makes a site's atoms differ, the largest is given. An NQR line leaves out the hyperfine field of that order, which would split it.", "The remaining notes are on the crystal's structure and ground state.", "The ground state's moments on uranium are the spins alone, without the orbital moments that spin–orbit coupling brings. The real moments on uranium, and their order, may be quite different, or they may vanish.", "In our tests on UO₂, CeO₂ and CeF₃, the gap in r²SCAN+U was about 1 to 3 eV too narrow (against the measured gaps in Chen and Kaltsoyannis, J. Phys. Chem. C 126, 11426, 2022; Lukens et al., Chemical Science, 2023; and Itoh et al., Journal of Luminescence, 2009).", "With spin–orbit coupling a gap in r²SCAN+U is usually too narrow, so it needn't be nearer the real one than the gap without.", "r²SCAN+U can choose the wrong magnetic order, or give one to a crystal that really has none."], "caution": "The crystal's structure or ground state is in some doubt; see the notes after the results.", "structure": {"cell": {"a": 6.88, "c": 13.974}, "sites": [["K", "2b", 0, 0, 0], ["Ag", "2c", "1/3", "2/3", 0.25], ["U", "2d", "2/3", "1/3", 0.25], ["Cl", "12i", 0.0135, 0.3655, 0.6387]], "relaxed_in": "r²SCAN+U (U = 1 eV on uranium)", "starting_structure": "a calculated one from the Alexandria database"}, "values": {"sites": {"K": {"Vzz_1e21_V_per_m2": -0.51, "asymmetry": 0.0, "isotope": "39K", "quadrupole_coupling_size_MHz": 0.747, "highest_NQR_line_MHz": 0.373}, "Ag": {"Vzz_1e21_V_per_m2": 0.66, "asymmetry": 0.0}, "U": {"Vzz_1e21_V_per_m2": null}, "Cl": {"Vzz_1e21_V_per_m2": -4.32, "asymmetry": 0.34, "Vzz_axis": "at 86° to its shortest bond (to U)", "isotope": "35Cl", "quadrupole_coupling_size_MHz": 8.53, "highest_NQR_line_MHz": 4.35}}}, "ground_state": {"method": "r²SCAN+U", "program": "dft", "energy_above_hull_meV_per_atom": 2, "magnetic_order": "ferromagnetic", "kind_of_order_is_decided_in_this_method": false}, "notes_on_the_results": {"notes": ["In 10²¹ V/m², Vzz comes out as +2.96 (asymmetry 0.00) at U. That isn't given as a value, since the f shell may be partly filled, and this calculation can't be relied on for which of its orbitals are filled.", "By Löwdin's projections, Cl's p orbital along the axis of Vzz holds 1.87 electrons, and the two across it 1.79 each on average. These counts move charge from anions to cations, so they compare only between sites with like neighbours, and to about 0.03 electron. In our tests an imbalance of under 0.2 electron followed the gradient poorly.", "The remaining notes are on the crystal's structure and ground state.", "The magnetic order is undecided, since the lowest states are too close to rank with confidence.", "The electrons with a U may settle in several states, and this is the lowest that a search found in this cell."]}, "run_times": {"this_property": ["r²SCAN+U single point with electric field gradients (18 atoms, 75 k-points, spin-polarised): 29 s on 16 vCPUs (Intel Xeon).", "r²SCAN+U single point (18 atoms, 75 k-points, spin-polarised): 38 s on 16 vCPUs (Intel Xeon).", "Together these used 18 vCPU-minutes."]}}